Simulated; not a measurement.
{"material": "amorphous Ga₀.₉Zn₀.₁O₁.₄₅ on InGaAs₂", "family": "amorphous insulators on silicon, germanium and other cubic channels", "design": {"channel": "InGaAs2", "host": "Ga", "guest": "Zn", "share": 0.1, "nitrogen": 0}, "what": "one cell of amorphous Ga₀.₉Zn₀.₁O₁.₄₅", "formula": "Ga46Zn5O74", "method": "Quenched from the melt with the learned potential PET-MAD, which also gave the vibrations, and relaxed with its cell in r²SCAN (our DFT code). The gap with vibrations is from one snapshot, so its difference from the gap at rest is noisy. A gap is at Γ. It passes over one filled level for every 20 anions, and up to as many empty ones that are spread over fewer than ten atoms. The optical permittivity is from r²SCAN in VASP.", "check_against_measurements": {"summary": "This method failed its check, against internal photoemission from one group on 12 channels and photoemission from seven groups on silicon. Between channels, a change in the insulator's conduction edge over the channel's valence edge was 0.68 eV off (root mean square), where 0.5 was allowed and predicting no change gives 0.70. A change of insulator was 0.69 eV off for electrons, against 0.64, and 0.87 for holes, against 0.92. Without silica, both were about twice as far off as predicting no change. Against internal photoemission, the conduction edges of insulators other than silica lay 0.5 eV too low on silicon, on average, and 0.5 eV too high on germanium. Barriers for holes were 0.7 eV too high on average, and Al₂O₃'s and HfO₂'s on silicon 0.9 to 2.3 eV too high. Nine of the alloy channels weren't compared, SiGe among them. The channel's gap, which the barrier for electrons subtracts, is unchecked, as are the density, the permittivity and the bonds.", "properties": {}}, "caveats": ["By our own rule, a cell is partly crystallised if its cations' strongest Bragg peak is over half a perfect crystal's. Glassy ones have 0.15 to 0.4 of it, and some lie between.", "The hybrid's gaps of these glasses can miss those of real films by about 2 eV either way. Silica's is 9.9 eV against a measured 8.9 (Afanas'ev and Stesmans, 2000)."], "quench_ps": 15.0, "partly_crystallised": false, "density_g_cm3": 5.263, "optical_permittivity_zz": 3.575, "gap_ev": {"r2scan": 2.48, "hse06": 3.657, "dielectric_dependent_pbe0": 4.695, "dielectric_dependent_pbe0_with_vibrations": 4.407}, "cations": {"Ga": {"anions_around": 4.609, "median_bond_angstrom": 1.899}, "Zn": {"anions_around": 4.4, "median_bond_angstrom": 2.013}}, "largest_force_left_ev_angstrom": 0.03, "structure_from_learned_potential": {"lattice_angstrom": [[11.426, 0.0, 0.0], [0.0, 11.426, 0.0], [0.0, 0.0, 11.426]], "sites_fractional": [["Ga", 0.595, 0.576, 0.3891], ["O", 0.558, 0.7333, 0.4141], ["O", 0.4646, 0.3976, 0.7169], ["O", 0.2337, 0.4286, 0.1595], ["Ga", 0.9117, 0.1413, 0.724], ["Ga", 0.5348, 0.5495, 0.6857], ["O", 0.7745, 0.0554, 0.7118], ["Ga", 0.8845, 0.7286, 0.9417], ["Ga", 0.5369, 0.2787, 0.6255], ["Ga", 0.8513, 0.9802, 0.3395], ["Ga", 0.4513, 0.8614, 0.0562], ["O", 0.9049, 0.2213, 0.5824], ["O", 0.5478, 0.5712, 0.8601], ["O", 0.9406, 0.2345, 0.8434], ["O", 0.302, 0.5573, 0.3523], ["Ga", 0.6112, 0.9996, 0.4482], ["Ga", 0.2765, 0.4118, 0.7417], ["O", 0.2234, 0.9607, 0.5683], ["Ga", 0.0075, 0.2211, 0.4523], ["Ga", 0.6072, 0.8056, 0.2708], ["O", 0.7194, 0.0946, 0.9463], ["Ga", 0.7703, 0.1929, 0.4889], ["O", 0.4548, 0.1035, 0.2507], ["O", 0.0627, 0.2419, 0.2254], ["O", 0.9711, 0.6257, 0.3884], ["O", 0.0807, 0.8882, 0.9412], ["O", 0.1022, 0.0634, 0.0803], ["Zn", 0.9213, 0.4626, 0.3604], ["O", 0.6353, 0.9044, 0.8553], ["O", 0.1045, 0.4399, 0.7451], ["Zn", 0.5011, 0.3518, 0.8906], ["O", 0.4398, 0.8265, 0.224], ["O", 0.5318, 0.7147, 0.6839], ["Ga", 0.7141, 0.5005, 0.8692], ["O", 0.1446, 0.6241, 0.6003], ["O", 0.1389, 0.8244, 0.4196], ["O", 0.8762, 0.4744, 0.9004], ["O", 0.1702, 0.8017, 0.7322], ["O", 0.3044, 0.658, 0.0756], ["Ga", 0.2763, 0.3486, 0.0211], ["Ga", 0.3772, 0.1641, 0.8085], ["O", 0.0007, 0.06, 0.3868], ["O", 0.693, 0.5178, 0.7019], ["Ga", 0.1993, 0.0043, 0.9647], ["Ga", 0.0789, 0.3866, 0.1491], ["Ga", 0.9044, 0.197, 0.2064], ["Zn", 0.3786, 0.6507, 0.2277], ["Ga", 0.7163, 0.2444, 0.0015], ["Ga", 0.6955, 0.9387, 0.0098], ["Ga", 0.7209, 0.6514, 0.1281], ["O", 0.2872, 0.5678, 0.8204], ["O", 0.6795, 0.9405, 0.3122], ["O", 0.306, 0.2003, 0.0934], ["O", 0.4732, 0.3639, 0.2774], ["O", 0.5923, 0.2669, 0.1108], ["O", 0.4391, 0.2543, 0.5008], ["Ga", 0.1405, 0.9944, 0.431], ["O", 0.8947, 0.8309, 0.3579], ["O", 0.7478, 0.5157, 0.4352], ["Ga", 0.0008, 0.3768, 0.8621], ["Ga", 0.3868, 0.9647, 0.3027], ["O", 0.4538, 0.946, 0.4463], ["O", 0.8952, 0.8421, 0.7145], ["O", 0.5322, 0.571, 0.2345], ["O", 0.8774, 0.0371, 0.1852], ["Ga", 0.5481, 0.4286, 0.1405], ["Ga", 0.4769, 0.1437, 0.0895], ["O", 0.7557, 0.6822, 0.8432], ["Ga", 0.3967, 0.6033, 0.9467], ["Ga", 0.0627, 0.4839, 0.586], ["O", 0.2622, 0.0499, 0.8263], ["O", 0.8625, 0.2491, 0.3584], ["O", 0.4986, 0.5267, 0.5198], ["O", 0.2642, 0.2692, 0.3513], ["Ga", 0.7713, 0.4501, 0.583], ["O", 0.5259, 0.143, 0.7171], ["Ga", 0.641, 0.0635, 0.8036], ["O", 0.2878, 0.212, 0.6758], ["Ga", 0.9839, 0.9436, 0.0862], ["Ga", 0.2762, 0.2671, 0.5151], ["O", 0.5458, 0.9912, 0.068], ["Ga", 0.3157, 0.407, 0.2942], ["Zn", 0.8584, 0.4632, 0.0692], ["O", 0.2652, 0.4293, 0.5747], ["O", 0.0384, 0.0348, 0.7234], ["Ga", 0.2022, 0.7934, 0.5697], ["O", 0.6902, 0.3092, 0.5786], ["Ga", 0.8248, 0.6919, 0.418], ["Ga", 0.1474, 0.6407, 0.7677], ["O", 0.4602, 0.7579, 0.9341], ["Ga", 0.5902, 0.7482, 0.8319], ["O", 0.3, 0.9197, 0.0569], ["Ga", 0.7786, 0.912, 0.6188], ["O", 0.628, 0.1574, 0.4139], ["O", 0.7812, 0.74, 0.5653], ["O", 0.1064, 0.3724, 0.9896], ["O", 0.6426, 0.792, 0.1007], ["Ga", 0.336, 0.5678, 0.509], ["O", 0.4267, 0.4467, 0.0221], ["O", 0.3472, 0.727, 0.5438], ["Ga", 0.4935, 0.2231, 0.3519], ["O", 0.7919, 0.0226, 0.4885], ["O", 0.4808, 0.1751, 0.9297], ["O", 0.8551, 0.8836, 0.9976], ["O", 0.0605, 0.8173, 0.1697], ["Ga", 0.0366, 0.8803, 0.7831], ["O", 0.8712, 0.6493, 0.0758], ["O", 0.0359, 0.3873, 0.4618], ["O", 0.7231, 0.6785, 0.2878], ["Ga", 0.1935, 0.1447, 0.2004], ["O", 0.2348, 0.0206, 0.2994], ["O", 0.9078, 0.5298, 0.629], ["Ga", 0.186, 0.0806, 0.6721], ["O", 0.8436, 0.2845, 0.0889], ["Zn", 0.195, 0.7815, 0.0784], ["O", 0.9948, 0.6799, 0.8265], ["O", 0.3098, 0.316, 0.8671], ["Ga", 0.033, 0.7583, 0.318], ["O", 0.681, 0.5056, 0.0654], ["Ga", 0.8586, 0.6762, 0.6999], ["Ga", 0.4979, 0.8041, 0.5471], ["O", 0.9588, 0.4677, 0.2012], ["O", 0.6688, 0.3429, 0.8822], ["O", 0.145, 0.1657, 0.5218], ["O", 0.6152, 0.9182, 0.5915]]}, "structure_after_r2scan": {"lattice_angstrom": [[11.391, 0.115, -0.08], [0.115, 11.322, 0.132], [-0.08, 0.132, 11.545]], "sites_fractional": [["Ga", 0.6013, 0.5745, 0.3891], ["O", 0.5626, 0.7327, 0.4144], ["O", 0.4622, 0.4007, 0.7173], ["O", 0.231, 0.4317, 0.1576], ["Ga", 0.9104, 0.1429, 0.7219], ["Ga", 0.5349, 0.551, 0.6856], ["O", 0.7731, 0.0587, 0.7098], ["Ga", 0.8823, 0.7266, 0.9412], ["Ga", 0.536, 0.2805, 0.6288], ["Ga", 0.853, 0.9808, 0.3423], ["Ga", 0.4501, 0.8616, 0.055], ["O", 0.9017, 0.2232, 0.5798], ["O", 0.5478, 0.5711, 0.8587], ["O", 0.9443, 0.236, 0.8372], ["O", 0.305, 0.5626, 0.3477], ["Ga", 0.6105, 0.0009, 0.445], ["Ga", 0.2771, 0.414, 0.7406], ["O", 0.225, 0.9586, 0.5708], ["Ga", 0.0062, 0.2206, 0.4554], ["Ga", 0.6115, 0.8061, 0.2707], ["O", 0.7201, 0.0921, 0.9463], ["Ga", 0.7658, 0.1956, 0.4857], ["O", 0.4536, 0.1035, 0.2517], ["O", 0.0658, 0.2373, 0.2235], ["O", 0.9771, 0.6215, 0.3912], ["O", 0.0807, 0.882, 0.9401], ["O", 0.0962, 0.0615, 0.0702], ["Zn", 0.9185, 0.4598, 0.3605], ["O", 0.6334, 0.9048, 0.8566], ["O", 0.1059, 0.4427, 0.7447], ["Zn", 0.4994, 0.3531, 0.8928], ["O", 0.4421, 0.8265, 0.2226], ["O", 0.5311, 0.7172, 0.6826], ["Ga", 0.713, 0.4996, 0.8679], ["O", 0.1288, 0.6338, 0.6057], ["O", 0.1418, 0.8248, 0.4217], ["O", 0.8747, 0.4732, 0.8998], ["O", 0.172, 0.8011, 0.7362], ["O", 0.3077, 0.6597, 0.0733], ["Ga", 0.2747, 0.3525, 0.0207], ["Ga", 0.3748, 0.1663, 0.8124], ["O", 0.0004, 0.0605, 0.3916], ["O", 0.6928, 0.5158, 0.7023], ["Ga", 0.195, 0.0002, 0.9578], ["Ga", 0.0782, 0.3859, 0.1486], ["Ga", 0.9058, 0.1974, 0.2091], ["Zn", 0.3839, 0.6532, 0.2241], ["Ga", 0.7148, 0.2411, 0.003], ["Ga", 0.6929, 0.9364, 0.0104], ["Ga", 0.7231, 0.6484, 0.1315], ["O", 0.2873, 0.5684, 0.8217], ["O", 0.6806, 0.9416, 0.313], ["O", 0.3034, 0.2007, 0.0926], ["O", 0.4727, 0.3647, 0.2744], ["O", 0.5931, 0.2648, 0.1108], ["O", 0.4377, 0.2536, 0.5074], ["Ga", 0.1446, 0.9952, 0.431], ["O", 0.8981, 0.8299, 0.3594], ["O", 0.7533, 0.5117, 0.4386], ["Ga", 0.002, 0.3783, 0.86], ["Ga", 0.3863, 0.9632, 0.2992], ["O", 0.4526, 0.9449, 0.4431], ["O", 0.8942, 0.8438, 0.7158], ["O", 0.5393, 0.5716, 0.2352], ["O", 0.8809, 0.0362, 0.1886], ["Ga", 0.5505, 0.4275, 0.1414], ["Ga", 0.4765, 0.1448, 0.0919], ["O", 0.7545, 0.6832, 0.841], ["Ga", 0.3972, 0.6048, 0.9452], ["Ga", 0.0618, 0.4886, 0.5835], ["O", 0.2631, 0.0488, 0.8246], ["O", 0.8611, 0.2513, 0.3569], ["O", 0.506, 0.5242, 0.5189], ["O", 0.2741, 0.2747, 0.357], ["Ga", 0.773, 0.4462, 0.588], ["O", 0.5228, 0.1446, 0.7223], ["Ga", 0.6431, 0.0639, 0.8038], ["O", 0.282, 0.2197, 0.6795], ["Ga", 0.9804, 0.9411, 0.0876], ["Ga", 0.2744, 0.274, 0.5182], ["O", 0.5437, 0.9911, 0.0686], ["Ga", 0.3157, 0.412, 0.2906], ["Zn", 0.8582, 0.4589, 0.0671], ["O", 0.2636, 0.4387, 0.5731], ["O", 0.0396, 0.0357, 0.7216], ["Ga", 0.2015, 0.7901, 0.574], ["O", 0.6878, 0.3078, 0.581], ["Ga", 0.8302, 0.6911, 0.4209], ["Ga", 0.1438, 0.6387, 0.77], ["O", 0.4615, 0.7596, 0.9342], ["Ga", 0.588, 0.7495, 0.8301], ["O", 0.2976, 0.9204, 0.0562], ["Ga", 0.7786, 0.9141, 0.6178], ["O", 0.6229, 0.1606, 0.412], ["O", 0.7864, 0.7399, 0.5649], ["O", 0.1041, 0.3742, 0.9903], ["O", 0.6437, 0.7918, 0.1027], ["Ga", 0.3455, 0.5665, 0.5015], ["O", 0.4267, 0.4475, 0.0229], ["O", 0.3473, 0.7231, 0.5429], ["Ga", 0.4789, 0.2233, 0.3559], ["O", 0.7919, 0.0239, 0.4874], ["O", 0.4788, 0.1771, 0.9331], ["O", 0.8541, 0.8816, 0.9992], ["O", 0.0618, 0.8151, 0.172], ["Ga", 0.0368, 0.8797, 0.782], ["O", 0.8714, 0.645, 0.0746], ["O", 0.0372, 0.3863, 0.4653], ["O", 0.7296, 0.678, 0.289], ["Ga", 0.1884, 0.1344, 0.1857], ["O", 0.2328, 0.0193, 0.2961], ["O", 0.9073, 0.5261, 0.6336], ["Ga", 0.1873, 0.081, 0.6701], ["O", 0.8442, 0.2802, 0.0864], ["Zn", 0.1915, 0.7798, 0.0742], ["O", 0.9925, 0.6769, 0.8289], ["O", 0.3084, 0.319, 0.8693], ["Ga", 0.0377, 0.7572, 0.3218], ["O", 0.6811, 0.5044, 0.0678], ["Ga", 0.8601, 0.675, 0.7019], ["Ga", 0.4978, 0.8045, 0.5433], ["O", 0.9543, 0.4605, 0.2032], ["O", 0.6678, 0.342, 0.883], ["O", 0.1488, 0.1654, 0.5195], ["O", 0.6157, 0.9184, 0.5885]]}, "run_times": ["r²SCAN and HSE06 on the channel's crystal in our DFT code (8 atoms): 279 s on 16 vCPUs (AMD EPYC).", "melt, quench and vibrations of the glass with PET-MAD, 6 runs (125 atoms): 3,439 to 6,053 s each on 4 vCPUs (AMD EPYC).", "r²SCAN relaxation of the glass in our DFT code, 6 runs (125 atoms): 181 to 2,548 s each on 16 vCPUs (AMD EPYC, Intel Xeon).", "levels of the glass in our DFT code, once with HSE06 and twice with dielectric-dependent PBE0, 6 runs (125 atoms): 420 to 865 s each on 16 vCPUs (AMD EPYC, Intel Xeon).", "melt and quench of the insulator on the channel with PET-MAD, 10 runs (274 atoms): 1,322 to 1,615 s each on 16 vCPUs (AMD EPYC).", "r²SCAN relaxation of the stack in our DFT code, 10 runs (274 atoms): 302 to 954 s each on 16 vCPUs (AMD EPYC, Intel Xeon)."]}